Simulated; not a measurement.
{"formula": "Sc3MgN", "space_group": "P2_1/m", "property": "electric field gradients and quadrupole couplings", "method": {"name": "r²SCAN", "program": "dft", "known_error": "In our tests on 74 crystals, none a known magnet or with a U, 83 quadrupole couplings lay typically 10% from the measured ones, but small ones can be far off, and in four salts with nearly degenerate d orbitals Fe's Mössbauer splittings were mostly 1.6 to 3 times too large."}, "notes": ["The gradients are for atoms at rest. Vzz is the tensor's principal value of largest size. A coupling is the size of eQVzz/h, for the isotope's tabulated quadrupole moment Q (Stone, IAEA, INDC(NDS)-0833, 2021). A site's number counts its element's sites in the structure's order.", "The gradients are those of the magnetic state, whose order, uneven filling of the orbitals or slight distortion can give a site a gradient or an asymmetry that the structure's symmetry forbids. Where it makes a site's atoms differ, the largest is given. An NQR line leaves out the hyperfine field of that order, which would split it.", "The remaining notes are on the crystal's structure and ground state.", "r²SCAN can give a metal moments that are too large, or that the real one lacks, and can choose the wrong order."], "caution": "Some of these results are doubtful; see the notes after them.", "structure": {"cell": {"a": 5.589, "b": 3.233, "c": 10.712, "beta": 98.4}, "sites": [["Sc", "2e", 0.0354, 0.25, 0.3786], ["Sc", "2e", 0.62, 0.25, 0.1154], ["Sc", "2e", 0.8883, 0.25, 0.8854], ["Mg", "2e", 0.4621, 0.25, 0.6247], ["N", "2e", 0.254, 0.25, 0.001]], "relaxed_in": "r²SCAN", "starting_structure": "a calculated one from the Alexandria database"}, "values": {"sites": {"Sc1": {"Vzz_1e21_V_per_m2": 1.26, "asymmetry": 0.13, "Vzz_axis": "along a", "isotope": "45Sc", "quadrupole_coupling_size_MHz": 6.71, "highest_NQR_line_MHz": 1.44}, "Sc2": {"Vzz_1e21_V_per_m2": -1.13, "asymmetry": 0.87, "Vzz_axis": "towards a neighbouring N", "isotope": "45Sc", "quadrupole_coupling_size_MHz": 6.01, "highest_NQR_line_MHz": 1.18}, "Sc3": {"Vzz_1e21_V_per_m2": -0.55, "asymmetry": 0.92, "Vzz_axis": "at 80° to its shortest bond (to N)", "isotope": "45Sc", "quadrupole_coupling_size_MHz": 2.92, "highest_NQR_line_MHz": 0.569}, "Mg": {"Vzz_1e21_V_per_m2": -0.86, "asymmetry": 0.48, "isotope": "25Mg", "quadrupole_coupling_size_MHz": 4.15, "highest_NQR_line_MHz": 1.19}, "N": {"Vzz_1e21_V_per_m2": 0.35, "asymmetry": 0.0, "isotope": "14N", "quadrupole_coupling_size_MHz": 0.172, "highest_NQR_line_MHz": 0.129}}}, "ground_state": {"method": "r²SCAN", "program": "dft", "energy_above_hull_meV_per_atom": 73, "magnetic_order": "antiferromagnetic"}, "notes_on_the_results": {"notes": ["At Mg and N, a coarser mesh of k-points may change the gradient by up to a quarter, or by 0.04 × 10²¹ V/m² where it is small.", "Where the asymmetry is near 1, Vzz's sign and axis say little.", "The remaining notes are on the crystal's structure and ground state.", "The crystal lies 73 meV per atom above another structure of this formula, one from Alexandria in space group Pm-3m."]}, "run_times": {"this_property": ["r²SCAN single point with electric field gradients, with its SCF unconverged (20 atoms, 504 k-points, spin-polarised): 19 min on 16 vCPUs (Intel Xeon).", "r²SCAN single point with electric field gradients (20 atoms, 504 k-points, spin-polarised): 39 min on 32 vCPUs (AMD EPYC).", "r²SCAN single point with electric field gradients (20 atoms, 252 k-points, spin-polarised): 16 min on 16 vCPUs (AMD EPYC).", "Together these used 30 vCPU-hours."]}}